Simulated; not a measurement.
{"formula": "YPd", "space_group": "Cmcm", "property": "core-level shift in X-ray photoemission", "of": {"line": "Pd 3d", "reference": "palladium, in space group 225"}, "method": {"name": "r²SCAN without spin–orbit coupling, with a core electron lifted to the Fermi level on one atom in a supercell of 24 atoms, and the valence electrons relaxed (ΔSCF). Our own script subtracts the reference crystal's result", "program": "VASP 6.6.1", "known_error": "In our tests on 43 lines of metals it missed the measured shifts by 0.3 eV on average, and Pd's and Pt's in intermetallics were about 0.6 too high."}, "notes": ["A positive shift is a higher binding energy than the reference's. The initial-state part is from the level's depth in the ground state, and the screening part is positive where the hole is screened less well than in the reference. Satellites, vibrations and surfaces are left out.", "The level's depth is from the crystal's own cell, and the screening part from two runs of the supercell with the same settings, with the hole and without. There the hole's atom is a species of its own, and the others may have softer PAW files.", "The reference was calculated at its measured structure."], "structure": {"cell": {"a": 3.726, "b": 10.484, "c": 4.568}, "sites": [["Y", "4c", 0, 0.1371, 0.25], ["Pd", "4c", 0, 0.4146, 0.25]], "relaxed_in": "r²SCAN", "starting_structure": "a calculated one from the Materials Project"}, "values": {"binding_energy_from_the_fermi_level_eV": 336.62, "binding_energy_shift_eV": 1.54, "initial_state_part_eV": 0.82, "screening_part_eV": 0.71, "counted_from": "the Fermi level", "reference_counted_from": "the Fermi level"}, "ground_state": {"method": "r²SCAN", "program": "our DFT code", "energy_above_hull_meV_per_atom": 0, "magnetic_order": "none"}, "run_times": {"this_property": ["VASP, r²SCAN ground state with its core levels, 2 runs: 15 s (1 atom, 24×24×24 k-mesh) and 96 s (4 atoms, 2,352 k-points) on 16 vCPUs (AMD EPYC).", "VASP, r²SCAN ΔSCF core-level binding energy from a ground state and a core-hole run, 2 runs: 3.4 min (24 atoms, 45 k-points) and 4.9 min (27 atoms, 4×4×4 k-mesh) on 16 vCPUs (AMD EPYC).", "Together these used 2.7 vCPU-hours.", "Its runs, timed or not, include those on its reference."]}}